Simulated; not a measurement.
{"material": "amorphous SiO₂/largely crystalline HfO₂ with an oxide layer of 50% C and 50% Gd", "family": "dipole layers between amorphous silica and largely crystalline hafnia", "design": {"dopant": "Gd", "codopant": "C", "share": 50}, "added_cations_1e14_per_cm2": {"C": 3.63, "Gd": 3.63}, "method": "Learned potentials made this structure. NEP89 quenched the two films, and PET-MAD relaxed them, and then, with every mass set to 25 u, melted the middle of the stack at 5000 K, held it at 3200 K for 4.5 ps, cooled it to 1400 K in 9 ps and then to 100 K, and relaxed it. r²SCAN in VASP at 420 eV (PAW, Γ point, dipole correction) then relaxed it for up to 12 steps, towards 0.12 eV/Å. Atoms tagged 0 stayed where the potentials put them, and those tagged 2 moved as one body. A threshold shift is the vacuum step of a blank, which is the same stack with a layer of HfO₂, less this stack's. The learned potential is poor for open 4f shells, so it melted Y in place of Gd, and only the DFT relaxation tells the two apart. There Gd is trivalent, with its 4f electrons held in the core, so their levels are left out of the gap. In trials with C alone, no chain of bonds joined the silica to the hafnia in 12 of 16 cells. The shift of such a cell is that of two separate faces with the oxide between them, and not of a bonded gate stack. About half of the carbon was free CO₂. Our DFT code has no PAW file of Eu, Gd or Yb with 4f in the core, so VASP calculated these cells. The undoped ones are our DFT code's.", "check_against_measurements": "This method missed its check: for six elements, differences between mean shifts were 0.32 V off, where 0.25 was allowed and predicting no change gives 0.44. That supports a large change's direction, and not its size. The other quantities are unchecked. No measured shift was compared for C. Measured with Gd alone, in other stacks: about −0.35 V from a cap of unknown dose, though +0.11 V without the gate's silicon overlayer (Caraveo-Frescas et al., Applied Physics Letters, 2012).", "limits": "There is no silicon channel, gate metal or fixed charge, and the layer was put at the interface by hand. The potentials have no explicit long-range electrostatics. PET-MAD's energies favour large dipoles more than r²SCAN's do, so it probably exaggerates differences between layers. The slab's free faces can set its gap. The melt's height is fixed by an assumed volume for each oxide, which the added thickness mostly repeats.", "note": "This is one small glass. Its step scatters from glass to glass by 0.6 to 1.2 V, depending on the layer, so only the mean of many is a prediction. A state's shares are of its weight inside VASP's PAW spheres, and another division would give other shares.", "zero_of_the_shifts": "The blank only adds HfO₂ to HfO₂, which should shift nothing, yet its vacuum step lies 0.26 ± 0.05 V from that of the stack with no layer, for an unknown cause. So the zero of these shifts is unsure by about that much, and those from the blank were mostly more negative than the measured ones.", "threshold_shift_of_all_cells_V": {"mean": -0.53, "standard_error": 0.09, "cells": 125, "mean_from_the_stack_with_no_layer": -0.276}, "r2SCAN": {"vacuum_step_hafnia_less_silica_eV": -0.504, "slab_gap_eV": 3.985, "highest_filled_state_shares": {"O": 0.88, "Si": 0.0, "Hf": 0.07, "C": 0.0, "Gd": 0.05}, "lowest_empty_state_shares": {"O": 0.14, "Si": 0.0, "Hf": 0.86, "C": 0.0, "Gd": 0.0}, "threshold_shift_V": -1.186, "largest_force_left_eV_per_angstrom": 0.332, "dopants": {"C": {"effective_coordination_number": 2.95, "oxygen_bond_angstrom": 1.289, "share_of_its_oxygens_on_Si": 0.0, "share_of_its_oxygens_on_Hf": 0.42}, "Gd": {"effective_coordination_number": 5.93, "oxygen_bond_angstrom": 2.312, "share_of_its_oxygens_on_Si": 0.04, "share_of_its_oxygens_on_Hf": 0.68}}, "Si_O_Si_bridges": 48, "oxygens_on_one_Si": 0, "O_O_bonds": 0}, "structure_from_the_learned_potentials": {"cell_angstrom": [10.5, 10.5, 30.0], "elements": "O O O O O O O O O Si O O Si Si O Si Si Si O O O O O O O Si O O O O O Si O O O O O O O O O O Si Si Si O Si O O O Si O O O Si Si O O Si Si Si O Si O Si Si O O Si O Si Si O Hf O O O O O O O Hf Hf O O O Hf Hf O Hf O O O Hf Hf O Hf O O O Hf O O O O O O Hf O O O O Hf O O Hf O Hf Hf O O O O Hf O Hf O O O O O Hf O Hf Hf O Hf Hf O Hf O Hf O O C O Gd O O C C O O O O O O O C Gd Gd Gd O O O O", "tags": "1001000100101011101011011101100011011110001100100000001011101111101100002221211212211121211222111111121212112122211111221221121112222212212221221111111111111111111111", "positions_angstrom": [[2.339, 2.537, 10.326], [7.977, 2.748, 6.96], [0.426, 9.484, 7.542], [7.011, 9.484, 17.108], [2.584, 2.646, 5.833], [4.185, 0.449, 6.294], [9.515, 9.741, 5.356], [1.535, 5.693, 9.936], [2.039, 4.202, 7.859], [7.746, 1.691, 8.156], [0.164, 9.806, 12.397], [6.371, 1.012, 7.699], [2.552, 1.117, 9.561], [0.568, 9.525, 5.916], [4.431, 7.523, 18.868], [5.3, 5.036, 9.711], [1.367, 5.761, 11.546], [9.56, 9.828, 8.33], [6.295, 10.262, 10.508], [1.297, 8.131, 5.419], [8.524, 6.223, 10.193], [4.072, 0.621, 9.748], [8.597, 4.931, 5.719], [8.739, 8.299, 12.023], [7.506, 2.052, 9.728], [2.322, 2.796, 11.944], [0.085, 3.268, 6.331], [7.542, 6.241, 12.636], [5.712, 6.2, 10.746], [8.351, 9.051, 7.575], [9.152, 0.88, 8.16], [5.559, 10.349, 6.952], [3.792, 2.751, 12.628], [10.345, 6.193, 12.01], [2.138, 6.81, 7.594], [1.658, 0.043, 10.41], [9.66, 9.406, 9.874], [6.297, 2.078, 12.044], [1.65, 4.266, 12.172], [9.245, 4.48, 8.303], [2.243, 1.184, 7.985], [7.773, 6.522, 7.67], [8.81, 6.687, 11.712], [3.621, 8.051, 12.02], [9.147, 3.828, 6.794], [1.614, 5.299, 5.536], [5.194, 3.285, 12.05], [8.038, 7.598, 5.333], [1.598, 0.23, 5.583], [6.657, 4.666, 8.93], [1.607, 3.85, 6.341], [4.051, 5.562, 8.852], [10.165, 6.702, 6.699], [6.602, 9.758, 5.812], [7.08, 1.113, 10.99], [1.216, 6.734, 6.259], [1.639, 1.461, 12.604], [4.902, 7.362, 12.84], [4.941, 9.751, 9.747], [2.69, 1.112, 6.416], [5.93, 6.16, 12.354], [2.47, 6.884, 11.982], [9.35, 9.673, 11.422], [4.222, 8.543, 10.561], [1.654, 10.424, 12.053], [8.066, 5.465, 8.85], [4.892, 3.7, 10.512], [8.421, 0.47, 11.682], [8.619, 6.443, 6.297], [5.19, 9.317, 8.184], [2.451, 5.576, 8.607], [8.099, 9.102, 5.963], [5.556, 3.956, 22.85], [4.087, 7.457, 24.237], [2.791, 2.21, 24.612], [9.596, 10.366, 19.322], [5.233, 9.206, 24.663], [9.49, 5.676, 20.83], [9.66, 4.203, 18.869], [8.086, 3.958, 22.66], [4.181, 5.726, 20.622], [6.673, 5.706, 23.14], [1.422, 2.21, 23.137], [6.944, 2.25, 21.028], [6.951, 5.62, 20.995], [1.889, 7.362, 18.904], [1.424, 9.208, 23.135], [0.455, 5.814, 19.337], [10.485, 2.206, 24.664], [3.036, 0.43, 20.487], [7.03, 3.897, 18.869], [2.792, 9.211, 24.61], [2.79, 5.713, 24.611], [4.087, 0.456, 24.24], [8.314, 4.04, 20.519], [5.565, 4.647, 12.869], [3.078, 3.957, 20.545], [7.301, 9.226, 20.892], [4.461, 3.792, 19.041], [9.939, 9.346, 17.0], [8.294, 0.611, 20.625], [2.837, 7.458, 22.652], [4.227, 9.249, 20.77], [5.232, 5.706, 24.662], [1.645, 9.206, 20.838], [8.041, 5.709, 24.616], [4.199, 2.168, 20.939], [5.559, 2.208, 19.457], [0.306, 3.959, 22.85], [5.013, 5.591, 17.18], [0.308, 7.459, 22.849], [10.485, 9.208, 24.663], [9.338, 7.458, 24.242], [9.774, 1.977, 17.552], [1.675, 2.2, 20.985], [5.562, 5.669, 19.026], [5.446, 8.266, 16.183], [8.636, 0.294, 17.461], [4.085, 3.956, 24.24], [8.087, 0.458, 22.658], [1.674, 5.735, 20.994], [8.043, 2.21, 24.617], [8.088, 7.457, 22.658], [0.492, 2.322, 19.211], [9.894, 7.666, 19.36], [6.674, 2.208, 23.142], [1.669, 3.977, 19.053], [9.119, 5.636, 16.298], [7.181, 0.782, 18.952], [2.836, 0.459, 22.654], [5.559, 0.458, 22.85], [9.339, 0.457, 24.241], [0.308, 0.458, 22.846], [1.422, 5.71, 23.136], [3.129, 7.532, 20.529], [5.233, 2.207, 24.667], [6.675, 9.208, 23.14], [0.733, 9.147, 18.64], [5.561, 7.457, 22.849], [9.337, 3.958, 24.244], [8.042, 9.211, 24.615], [8.239, 7.306, 20.508], [2.834, 3.958, 22.656], [10.484, 5.708, 24.665], [10.242, 6.239, 16.199], [4.492, 0.595, 18.946], [9.672, 9.012, 14.794], [2.139, 9.045, 16.94], [10.443, 7.028, 15.214], [6.633, 8.681, 16.113], [2.053, 8.99, 15.611], [2.791, 8.129, 15.04], [1.616, 0.571, 18.933], [7.361, 1.778, 16.392], [8.505, 2.799, 14.786], [1.256, 9.742, 14.975], [2.859, 9.43, 12.522], [7.016, 7.203, 18.98], [8.183, 1.748, 15.343], [3.593, 7.107, 16.867], [8.43, 3.756, 17.093], [5.775, 9.226, 19.087], [0.666, 6.06, 17.084], [9.492, 2.281, 20.603], [8.727, 0.574, 15.175], [7.466, 8.43, 15.2]]}, "structure_after_r2SCAN": {"cell_angstrom": [10.5, 10.5, 30.0], "elements": "O O O O O O O O O Si O O Si Si O Si Si Si O O O O O O O Si O O O O O Si O O O O O O O O O O Si Si Si O Si O O O Si O O O Si Si O O Si Si Si O Si O Si Si O O Si O Si Si O Hf O O O O O O O Hf Hf O O O Hf Hf O Hf O O O Hf Hf O Hf O O O Hf O O O O O O Hf O O O O Hf O O Hf O Hf Hf O O O O Hf O Hf O O O O O Hf O Hf Hf O Hf Hf O Hf O Hf O O C O Gd O O C C O O O O O O O C Gd Gd Gd O O O O", "tags": "1001000100101011101011011101100011011110001100100000001011101111101100002221211212211121211222111111121212112122211111221221121112222212212221221111111111111111111111", "positions_angstrom": [[2.358, 2.536, 10.327], [7.977, 2.748, 6.96], [0.426, 9.484, 7.542], [7.438, 9.441, 16.869], [2.584, 2.646, 5.833], [4.185, 0.449, 6.294], [9.515, 9.741, 5.356], [1.552, 5.692, 9.94], [2.039, 4.202, 7.859], [7.746, 1.691, 8.156], [0.196, 9.769, 12.372], [6.371, 1.012, 7.699], [2.556, 1.116, 9.562], [0.568, 9.525, 5.916], [4.743, 7.368, 18.697], [5.298, 5.031, 9.713], [1.394, 5.761, 11.554], [9.56, 9.828, 8.33], [6.316, 10.26, 10.496], [1.297, 8.131, 5.419], [8.536, 6.217, 10.183], [4.072, 0.605, 9.757], [8.597, 4.931, 5.719], [8.757, 8.28, 12.004], [7.516, 2.048, 9.728], [2.324, 2.792, 11.947], [0.085, 3.268, 6.331], [7.575, 6.206, 12.621], [5.723, 6.18, 10.756], [8.351, 9.051, 7.575], [9.152, 0.88, 8.16], [5.559, 10.349, 6.952], [3.795, 2.75, 12.627], [10.37, 6.197, 11.992], [2.138, 6.81, 7.594], [1.641, 0.054, 10.395], [9.656, 9.396, 9.867], [6.303, 2.064, 12.038], [1.664, 4.267, 12.174], [9.245, 4.48, 8.303], [2.243, 1.184, 7.985], [7.773, 6.522, 7.67], [8.832, 6.672, 11.702], [3.656, 8.044, 12.028], [9.147, 3.828, 6.794], [1.614, 5.299, 5.536], [5.204, 3.271, 12.058], [8.038, 7.598, 5.333], [1.598, 0.23, 5.583], [6.657, 4.666, 8.93], [1.607, 3.85, 6.341], [4.051, 5.562, 8.852], [10.165, 6.702, 6.699], [6.602, 9.758, 5.812], [7.1, 1.106, 10.994], [1.216, 6.734, 6.259], [1.631, 1.457, 12.594], [4.944, 7.358, 12.83], [4.954, 9.742, 9.754], [2.69, 1.112, 6.416], [5.96, 6.146, 12.362], [2.507, 6.873, 11.985], [9.361, 9.661, 11.42], [4.266, 8.518, 10.561], [1.671, 10.423, 12.041], [8.066, 5.465, 8.85], [4.9, 3.695, 10.518], [8.442, 0.462, 11.678], [8.619, 6.443, 6.297], [5.19, 9.317, 8.184], [2.451, 5.576, 8.607], [8.099, 9.102, 5.963], [5.933, 3.865, 22.639], [4.463, 7.366, 24.026], [3.168, 2.119, 24.401], [9.933, 10.272, 19.152], [5.61, 9.115, 24.452], [9.833, 5.587, 20.63], [10.023, 4.127, 18.683], [8.463, 3.867, 22.449], [4.526, 5.624, 20.45], [7.05, 5.615, 22.93], [1.799, 2.119, 22.926], [7.292, 2.157, 20.835], [7.308, 5.526, 20.795], [2.216, 7.27, 18.726], [1.8, 9.117, 22.924], [0.806, 5.718, 19.182], [10.861, 2.115, 24.453], [3.393, 0.351, 20.286], [7.377, 3.796, 18.691], [3.168, 9.12, 24.399], [3.167, 5.622, 24.4], [4.463, 0.366, 24.029], [8.667, 3.948, 20.329], [5.588, 4.633, 12.869], [3.44, 3.858, 20.36], [7.652, 9.128, 20.667], [4.814, 3.699, 18.874], [10.255, 9.215, 16.869], [8.615, 0.521, 20.424], [3.213, 7.367, 22.442], [4.551, 9.158, 20.53], [5.608, 5.615, 24.451], [1.992, 9.112, 20.642], [8.418, 5.618, 24.405], [4.554, 2.073, 20.746], [5.91, 2.121, 19.272], [0.683, 3.868, 22.64], [5.319, 5.467, 17.011], [0.684, 7.368, 22.638], [10.862, 9.117, 24.452], [9.714, 7.367, 24.032], [10.14, 1.898, 17.374], [2.031, 2.125, 20.788], [5.892, 5.565, 18.844], [5.763, 8.186, 16.234], [9.006, 0.229, 17.295], [4.462, 3.865, 24.03], [8.463, 0.367, 22.447], [2.026, 5.651, 20.8], [8.419, 2.119, 24.406], [8.465, 7.366, 22.447], [0.839, 2.25, 19.04], [10.24, 7.562, 19.181], [7.05, 2.118, 22.931], [2.025, 3.892, 18.882], [9.661, 5.528, 16.087], [7.537, 0.731, 18.737], [3.213, 0.368, 22.443], [5.935, 0.368, 22.639], [9.716, 0.366, 24.03], [0.684, 0.367, 22.635], [1.798, 5.619, 22.926], [3.472, 7.431, 20.344], [5.61, 2.116, 24.456], [7.051, 9.117, 22.929], [1.062, 9.067, 18.514], [5.937, 7.366, 22.638], [9.713, 3.866, 24.033], [8.419, 9.12, 24.404], [8.573, 7.209, 20.304], [3.21, 3.868, 22.445], [10.86, 5.618, 24.454], [10.804, 6.095, 15.991], [4.824, 0.536, 18.747], [9.961, 8.835, 14.697], [2.442, 9.009, 16.821], [11.029, 6.91, 15.023], [6.955, 8.554, 15.988], [2.403, 9.002, 15.491], [3.239, 8.222, 14.917], [1.939, 0.492, 18.777], [7.743, 1.675, 16.184], [8.887, 2.686, 14.56], [1.546, 9.694, 14.851], [2.895, 9.444, 12.456], [7.365, 7.069, 18.771], [8.576, 1.636, 15.144], [3.767, 6.911, 16.738], [8.76, 3.692, 16.896], [6.087, 9.112, 18.786], [1.233, 5.874, 16.874], [9.822, 2.188, 20.382], [9.136, 0.458, 14.997], [7.712, 8.185, 15.035]]}, "run_times": ["melt and quench of 2 cells with the learned potential PET-MAD, 64 runs (166 atoms): 3,452 to 7,091 s each on 4 vCPUs (AMD EPYC).", "r²SCAN relaxation in VASP, 126 runs (166 atoms): 1,033 to 8,499 s each on 16 vCPUs (AMD EPYC, Intel Xeon).", "HSE06 single point in VASP, 4 runs (166 atoms): 1,476 to 3,916 s each on 16 vCPUs (AMD EPYC)."]}